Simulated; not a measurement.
{"formula": "Tl4CdI6", "space_group": "P4/mnc", "property": "electric field gradients and quadrupole couplings", "method": {"name": "r²SCAN+rVV10", "program": "dft", "known_error": "In our tests on 74 crystals, 83 quadrupole couplings of various elements lay typically 10% from the measured ones, and within 25% four times in five, though small ones can be far off."}, "notes": ["The gradients are for atoms at rest. Vzz is the tensor's principal value of largest size. A coupling is the size of eQVzz/h, for the isotope's tabulated quadrupole moment Q (Stone, IAEA, INDC(NDS)-0833, 2021). A site's number counts its element's sites in the structure's order.", "Spin–orbit coupling is left out, which can move the gradients at and beside Tl and I. In our tests it moved some heavy elements' by next to nothing, and Bi's in Bi₂Se₃ by over half.", "We haven't compared a gradient at Tl with measurement, so the known error doesn't cover it.", "The remaining notes are on the crystal's structure and ground state.", "Without spin–orbit coupling, the gap in r²SCAN+rVV10 of a halide of Tl or Pb is typically about 10% too narrow.", "With spin–orbit coupling a gap in r²SCAN+rVV10 is usually too narrow, so it needn't be nearer the real one than the gap without."], "caution": "The crystal's structure or ground state is in some doubt; see the notes after the results.", "structure": {"cell": {"a": 9.102, "c": 9.706}, "sites": [["Tl", "8g", 0.1457, 0.6457, 0.25], ["Cd", "2a", 0, 0, 0], ["I", "4e", 0, 0, 0.2933], ["I", "8h", 0.1417, 0.3122, 0]], "relaxed_in": "r²SCAN+rVV10", "starting_structure": "a measured one from the Crystallography Open Database"}, "values": {"sites": {"Tl": {"Vzz_1e21_V_per_m2": -3.53, "asymmetry": 0.6}, "Cd": {"Vzz_1e21_V_per_m2": -9.67, "asymmetry": 0.0}, "I1": {"Vzz_1e21_V_per_m2": 20.3, "asymmetry": 0.0, "Vzz_axis": "along c (towards a neighbouring Cd)", "isotope": "127I", "quadrupole_coupling_size_MHz": 337, "highest_NQR_line_MHz": 101}, "I2": {"Vzz_1e21_V_per_m2": 6.51, "asymmetry": 0.58, "Vzz_axis": "at right angles to c", "isotope": "127I", "quadrupole_coupling_size_MHz": 108, "highest_NQR_line_MHz": 30.7}}}, "ground_state": {"method": "r²SCAN+rVV10", "program": "dft", "energy_above_hull_meV_per_atom": 0, "magnetic_order": "none"}, "notes_on_the_results": {"notes": ["By Löwdin's projections, I1's p orbital along the axis of Vzz holds 1.76 electrons, and the two across it 1.78 each on average; I2's p orbital along the axis of Vzz holds 1.80 electrons, and the two across it 1.76 each on average. These counts move charge from anions to cations, so they compare only between sites with like neighbours, and to about 0.03 electron. In our tests an imbalance of under 0.2 electron followed the gradient poorly.", "The remaining notes are on the crystal's structure and ground state.", "The ground state's band edges weren't searched for again with spin–orbit coupling, so its gap with that may be too wide."]}, "run_times": {"this_property": ["r²SCAN+rVV10 single point with electric field gradients (22 atoms, 54 k-points): 17 s on 16 vCPUs (AMD EPYC).", "r²SCAN+rVV10 single point (22 atoms, 54 k-points): 28 s on 16 vCPUs (AMD EPYC).", "Together these used 12 vCPU-minutes."]}}